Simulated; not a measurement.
{"formula": "C8H16N4O2", "space_group": "P2_1/c", "property": "Bader charges", "method": {"name": "r²SCAN+rVV10, with Bader's analysis of the density", "program": "our DFT code", "known_error": "In our tests on over 100 crystals, our DFT code's and VASP's mean charges of an element differed by 0.01 e in the median, and by about 0.3 e at most, in perchlorates, where our DFT code's match a calculation with all the electrons."}, "notes": ["Sites are numbered by element in the order of the structure's list, and are given only where an element's atoms differ by 0.05 e or more.", "A Bader charge is not an oxidation state: in a salt it's usually smaller, and in an alloy it also counts how the atoms share the space.", "Our own script averages the atoms' charges, and gives any maximum of the density on a bond between two like atoms of a non-metal or metalloid to those atoms.", "The remaining notes are on the crystal's structure and ground state.", "In a crystal of molecules, the gap in r²SCAN+rVV10 was typically 35 to 45% narrower than by G₀W₀ in our tests."], "values": {"mean_charges_e": {"C": 0.5, "H": 0.08, "O": -1.12, "N": -0.74}, "charges_of_unlike_sites_e": {"C1": 0.49, "C2": 0.34, "C3": 0.48, "C4": 0.67, "H1": 0.07, "H2": 0.03, "H3": 0.04, "H4": 0.01, "H5": 0.02, "H6": 0.08, "H7": 0.03, "H8": 0.36}, "mean_basin_volumes_Å3": {"C": 6.8, "H": 5.8, "O": 13.5, "N": 11.1}}, "structure": {"cell": {"a": 9.67, "b": 6.339, "c": 7.732, "beta": 112.16}, "sites": [["C", "4e", 0.0928, 0.0048, 0.2661], ["C", "4e", 0.2168, 0.1663, 0.339], ["C", "4e", 0.2655, 0.7369, 0.286], ["C", "4e", 0.3936, 0.607, 0.8562], ["H", "4e", -0.0073, 0.0773, 0.1657], ["H", "4e", 0.068, 0.5619, 0.8825], ["H", "4e", 0.1873, 0.213, 0.92], ["H", "4e", 0.2335, 0.245, 0.2209], ["H", "4e", 0.2487, 0.6642, 0.4059], ["H", "4e", 0.2911, 0.6149, 0.2029], ["H", "4e", 0.4145, 0.5365, 0.7377], ["H", "4e", 0.489, 0.2243, 0.9135], ["O", "4e", 0.1326, 0.6608, 0.6683], ["N", "4e", 0.3532, 0.0616, 0.4595], ["N", "4e", 0.4714, 0.2141, 0.5265]], "relaxed_in": "r²SCAN+rVV10", "starting_structure": "a measured one from the Crystallography Open Database"}, "ground_state": {"method": "r²SCAN+rVV10", "program": "our DFT code", "energy_above_hull_meV_per_atom": 266, "magnetic_order": "none"}, "notes_on_the_results": {"notes": ["The remaining notes are on the crystal's structure and ground state.", "Another structure of this formula, a measured one (COD 2218069) in space group Pnma, made of separate C₄H₈ON₂ molecules, lies 180 meV per atom below the crystal."]}, "run_times": {"this_property": ["Our DFT code, r²SCAN+rVV10 single point with Bader charges (60 atoms, 100 k-points): 32 s on 16 vCPUs (Intel Xeon)."]}}